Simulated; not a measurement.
{"formula": "SrRhCu2Ga4", "space_group": "R-3m", "property": "electric field gradients and quadrupole couplings", "method": {"name": "r²SCAN", "program": "dft", "known_error": "In our tests on 74 crystals, 83 quadrupole couplings of various elements lay typically 10% from the measured ones, and within 25% four times in five, though small ones can be far off."}, "notes": ["The gradients are for atoms at rest. Vzz is the tensor's principal value of largest size. A coupling is the size of eQVzz/h, for the isotope's tabulated quadrupole moment Q (Stone, IAEA, INDC(NDS)-0833, 2021). A site's number counts its element's sites in the structure's order."], "caution": "Some of these results are doubtful; see the notes after them.", "values": {"sites": {"Sr": {"Vzz_1e21_V_per_m2": -0.86, "asymmetry": 0.0, "isotope": "87Sr", "quadrupole_coupling_size_MHz": 6.36, "highest_NQR_line_MHz": 1.06}, "Rh": {"Vzz_1e21_V_per_m2": null}, "Cu": {"Vzz_1e21_V_per_m2": -0.77, "asymmetry": 0.0, "Vzz_axis": "along c (towards a neighbouring Ga)", "isotope": "63Cu", "quadrupole_coupling_size_MHz": 4.07, "highest_NQR_line_MHz": 2.04}, "Ga1": {"Vzz_1e21_V_per_m2": 7.38, "asymmetry": 0.0, "isotope": "69Ga", "quadrupole_coupling_size_MHz": 30.5, "highest_NQR_line_MHz": 15.3}, "Ga2": {"Vzz_1e21_V_per_m2": -6.46, "asymmetry": 0.0, "isotope": "69Ga", "quadrupole_coupling_size_MHz": 26.7, "highest_NQR_line_MHz": 13.4}}}, "structure": {"cell": {"a": 4.147, "c": 28.623}, "sites": [["Sr", "3a", 0, 0, 0], ["Rh", "3b", 0, 0, 0.5], ["Cu", "6c", 0, 0, 0.2274], ["Ga", "6c", 0, 0, 0.132], ["Ga", "6c", 0, 0, 0.4084]], "relaxed_in": "r²SCAN", "starting_structure": "a calculated one from the Alexandria database"}, "ground_state": {"method": "r²SCAN", "program": "dft", "energy_above_hull_meV_per_atom": 83, "magnetic_order": "none"}, "notes_on_the_results": {"notes": ["In 10²¹ V/m², Vzz comes out as −1.1 (asymmetry 0.00) at Rh. That isn't given as a value, since it changes much with the k-points.", "By Löwdin's projections, Cu's d orbitals hold 9.70 electrons, and dxy + dx²−y² − (dxz + dyz)/2 − dz² is −0.04, with z along the axis of Vzz. These counts move charge from anions to cations, so they compare only between sites with like neighbours, and to about 0.03 electron. A positive imbalance makes Vzz more positive, but uneven p orbitals, which aren't counted, often outweigh it.", "At Sr, Ga1 and Ga2, a coarser mesh of k-points may change the gradient by up to a quarter, or by 0.04 × 10²¹ V/m² where it is small."]}, "run_times": {"this_property": ["r²SCAN single point with electric field gradients (8 atoms, 3,267 k-points): 31 s on 16 vCPUs (Intel Xeon).", "r²SCAN single point with electric field gradients (8 atoms, 1,350 k-points): 18 s on 4 vCPUs (AMD EPYC).", "r²SCAN single point (8 atoms, 722 k-points): 37 s on 4 vCPUs (Intel Xeon).", "Together these used 12 vCPU-minutes."]}}